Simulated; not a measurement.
{"formula": "Sr2Pt2Au", "space_group": "Immm", "property": "Mössbauer parameters", "of": {"nucleus": "197Au"}, "method": {"name": "r²SCAN", "program": "dft", "known_error": "Those of linear gold(I) were 11 to 38% too small, and those of square-planar gold(III) up to 1.9 mm/s off, most of all where the measured one is near zero."}, "notes": ["Spin–orbit coupling is left out, which can move the gradients at and beside Pt and Au. In our tests it moved some heavy elements' by next to nothing, and Bi's in Bi₂Se₃ by over half.", "Where the asymmetry is near 1, the signs and Vzz's axis say little.", "The line was fitted to shifts from −1.47 to +2.45 mm/s, so one outside that range may be further off."], "values": {"sites": {"Au": {"isomer_shift_mm_per_s": null, "quadrupole_splitting_mm_per_s": 3.73, "Vzz_1e21_V_per_m2": 31.9, "asymmetry": 0.81, "Vzz_axis": "along c"}}}, "structure": {"cell": {"a": 4.663, "b": 5.693, "c": 8.964}, "sites": [["Sr", "4i", 0, 0, 0.3022], ["Pt", "4g", 0, 0.2646, 0], ["Au", "2b", 0, 0.5, 0.5]], "relaxed_in": "r²SCAN", "starting_structure": "a calculated one from the Alexandria database"}, "ground_state": {"method": "r²SCAN", "program": "dft", "energy_above_hull_meV_per_atom": 18, "magnetic_order": "none"}, "notes_on_the_results": {"notes": ["The parameters are for atoms at rest. Velocities are for the γ ray of 77.3 keV. The splitting has the sign of eQVzz, for the ground level's tabulated quadrupole moment Q of +547 mb (Stone, IAEA, INDC(NDS)-0833, 2021).", "At Au the isomer shift comes out as +4.08 mm/s.", "By Löwdin's projections in the DFT code, Au's d orbitals hold 9.68 electrons, and dxy + dx²−y² − (dxz + dyz)/2 − dz² is −0.04, with z along the axis of Vzz. These counts move charge from anions to cations, so they compare only between sites with like neighbours, and to about 0.03 electron. A positive imbalance makes Vzz more positive, but uneven p orbitals, which aren't counted, often outweigh it.", "The isomer shift is against a source in Pt, from the density at the nucleus by a straight line that is fitted to the measured shifts of 12 sites. It misses those by nearly a fifth of their range, so the shift isn't given as a value."]}, "run_times": {"this_property": ["r²SCAN single point with electric field gradients (5 atoms, 3,645 k-points): 83 s on 4 vCPUs (Intel Xeon).", "r²SCAN single point with electric field gradients on a coarser k-mesh as a check (5 atoms, 1,568 k-points): 48 s on 4 vCPUs (Intel Xeon).", "r²SCAN single point (5 atoms, 784 k-points): 17 s on 4 vCPUs (AMD EPYC).", "Together these used 9.9 vCPU-minutes."]}}